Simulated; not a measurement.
{"formula": "PbBrF", "space_group": "P4/nmm", "property": "relaxed structure and ground state", "method": {"name": "vdW-DF3-opt2", "program": "VASP 6.6.1", "in_general": "The crystal is relaxed with density functional theory in VASP, a plane-wave PAW code, using vdW-DF3-opt2, a nonlocal van der Waals functional, with spin. DFT starts from a learned potential's guess (PET-MAD or PET-OMat) where that lies near the starting structure, and from the starting structure too where the guess goes far. A few collinear magnetic orders are tried wherever a moment survives, and the relaxation keeps the starting symmetry unless such an order lowers it. All this is at 0 K, for perfectly ordered crystals, without zero-point energy, spin–orbit coupling or a Hubbard U. VASP gives the energies, forces and stresses, and our own optimiser moves the atoms and the cell, with the stress corrected for the finite cutoff.", "caveats": ["Spin–orbit coupling, which is left out, may narrow this gap. In our tests on 186 insulators with lead, pooled over methods from PBE and r²SCAN to hybrids and G₀W₀, it took 0.3 eV off the gap in the median, and up to 1.4."]}, "values": {"volume_Å3_per_atom": 22.12, "density_g_per_cm3": 7.66, "formation_energy_eV_per_atom": -1.748, "band_gap_eV": 2.51, "least_direct_gap_eV": 2.51, "magnetic_order": "none"}, "structure": {"origin_choice": 2, "cell": {"a": 4.187, "c": 7.571}, "sites": [["Pb", "2c", 0.25, 0.25, 0.194], ["Br", "2c", 0.25, 0.25, 0.647], ["F", "2a", 0.75, 0.25, 0]], "relaxed_in": "vdW-DF3-opt2", "starting_structure": "a measured one from the Crystallography Open Database", "before_relaxation": {"space_group": "P4/nmm", "origin_choice": 2, "cell": {"a": 4.18, "c": 7.59}, "sites": [["Pb", "2c", 0.25, 0.25, 0.195], ["Br", "2c", 0.25, 0.25, 0.65], ["F", "2a", 0.75, 0.25, 0]]}}, "measured": ["Measured at an unlisted temperature: a = 4.180 Å and c = 7.590 Å (Bannister, Mineralogical Magazine and Journal of the Mineralogical Society, 1935; COD 9011785). Cells that old were often given in kX units, and so may be 0.2% too short. The relaxed volume is 0.1% larger. In the measured cell, the relaxed fractional coordinates put every atom within 0.03 Å of its measured place."], "notes_on_the_results": {"notes": ["Relaxed PbBrF: space group P4/nmm, 6 atoms in the primitive cell, 22.12 Å³ per atom, 7.66 g/cm³", "Neighbours: Pb has 4 F at 2.56 Å and 5 Br (4 at 3.20 and 1 at 3.43 Å). Br has 5 Pb (4 at 3.20 and 1 at 3.43 Å). F has 4 Pb at 2.56 Å.", "Formation energy: −1.748 eV per atom, from fcc Pb (space group Fm-3m), solid Br₂ (space group Cmce) and F₂ molecules.", "Magnetism: no moments survive from a start with parallel spins.", "Band gap (vdW-DF3-opt2): 2.51 eV, direct, at Z. Spin–orbit coupling, which is left out, may narrow this gap. In our tests on 186 insulators with lead, pooled over methods from PBE and r²SCAN to hybrids and G₀W₀, it took 0.3 eV off the gap in the median, and up to 1.4."]}, "run_times": {"this_calculation": ["VASP, vdW-DF3-opt2 single point (6 atoms, 36 k-points, spin-polarised, light settings): 25 s on 16 vCPUs (AMD EPYC).", "The learned potential PET-OMat, finite-difference Hessian to precondition DFT's relaxation, 2 runs (6 atoms): 9 to 10 s each on 4 vCPUs (AMD EPYC).", "VASP, vdW-DF3-opt2 relaxation, 2 runs (6 atoms): 83 s (36 k-points, 4 steps) and 91 s (150 k-points, 3 steps) on 16 vCPUs (AMD EPYC).", "VASP, vdW-DF3-opt2 single point with band energies (6 atoms, 64 k-points, bands at 78 k-points): 51 s on 16 vCPUs (Intel Xeon).", "Together these used 68 vCPU-minutes."]}}